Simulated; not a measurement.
{"formula": "BaS3", "space_group": "P-42_1m", "property": "Raman spectrum", "method": {"name": "harmonic modes at Γ, from force constants by displacements in r²SCAN+rVV10, and Born charges and Raman tensors by perturbation theory in r²SCAN, with Placzek's formula for a powder's areas at 532 nm and 300 K, off resonance", "program": "The DFT code, with our own scripts for the modes, their symmetries and their areas", "known_error": "In our tests on 40 insulators, half of 110 measured Raman lines were met within 1.4%, and nine in ten within 7%; the line of largest area was the one that is measured strongest in 8 of 10 crystals (whose spectra we took from memory), and no efficiency was set against a measured one."}, "notes": ["Strongest means of largest area. Widths aren't calculated, and a narrow line may stand taller.", "Stability away from Γ wasn't calculated.", "The remaining notes are on the crystal's structure and ground state.", "The gap in r²SCAN+rVV10 is typically 20 to 30% too narrow, by our tests."], "caution": "Some of these results are doubtful; see the notes after them.", "values": {"lines_allowed_by_symmetry": 14, "strongest_line_cm-1": 457, "strongest_line_percent_of_area": 30, "strongest_line_efficiency_1e-9_per_cm_per_sr": 1000, "total_efficiency_1e-9_per_cm_per_sr": 3500, "lines": [{"frequency_cm-1": 76, "symmetry": "B1", "area_percent_of_strongest": "<1", "kinetic_energy_and_motion": "Ba 98%"}, {"frequency_cm-1": 83, "symmetry": "E", "area_percent_of_strongest": 8, "kinetic_energy_and_motion": "Ba 84%, S 16%"}, {"frequency_cm-1": 100, "symmetry": "E", "area_percent_of_strongest": 2, "kinetic_energy_and_motion": "S 56%, Ba 44%"}, {"frequency_cm-1": 105, "symmetry": "A1", "area_percent_of_strongest": 28, "kinetic_energy_and_motion": "S 100%; shifts S₃ groups"}, {"frequency_cm-1": 122, "symmetry": "B2", "area_percent_of_strongest": "<1", "kinetic_energy_and_motion": "S 59%, Ba 41%; shifts S₃ groups"}, {"frequency_cm-1": 156, "symmetry": "E", "area_percent_of_strongest": 9, "kinetic_energy_and_motion": "S 94%; turns S₃ groups"}, {"frequency_cm-1": 167, "symmetry": "E", "area_percent_of_strongest": 5, "kinetic_energy_and_motion": "S 95%; turns S₃ groups"}, {"frequency_cm-1": 192, "symmetry": "B1", "area_percent_of_strongest": 28, "kinetic_energy_and_motion": "S 98%; turns S₃ groups"}, {"frequency_cm-1": 208, "symmetry": "E", "area_percent_of_strongest": 1, "kinetic_energy_and_motion": "S 98%; turns S₃ groups"}, {"frequency_cm-1": 233, "symmetry": "A1", "area_percent_of_strongest": 62, "kinetic_energy_and_motion": "S 100%; bends S₃ groups"}, {"frequency_cm-1": 234, "symmetry": "B2", "area_percent_of_strongest": 30, "kinetic_energy_and_motion": "S 99%; bends S₃ groups"}, {"frequency_cm-1": 454, "symmetry": "B2", "area_percent_of_strongest": 52, "kinetic_energy_and_motion": "S 100%; stretches S–S symmetrically"}, {"frequency_cm-1": 457, "symmetry": "A1", "area_percent_of_strongest": 100, "kinetic_energy_and_motion": "S 100%; stretches S–S symmetrically"}, {"frequency_cm-1": 468, "symmetry": "E", "area_percent_of_strongest": 11, "kinetic_energy_and_motion": "S 100%; stretches S–S antisymmetrically"}], "optical_modes_by_where_symmetry_allows_them": {"Raman": "3A1 + 2B1", "Raman and infrared": "3B2 + 6E", "neither Raman nor infrared": "A2"}, "mean_electronic_permittivity": 5.61}, "structure": {"cell": {"a": 6.874, "c": 4.16}, "sites": [["Ba", "2a", 0, 0, 0], ["S", "2c", 0, 0.5, 0.2069], ["S", "4e", 0.1797, 0.6797, 0.4775]], "relaxed_in": "r²SCAN+rVV10", "starting_structure": "a calculated one from the Materials Project"}, "ground_state": {"method": "r²SCAN+rVV10", "program": "dft", "energy_above_hull_meV_per_atom": 0, "magnetic_order": "none"}, "notes_on_the_results": {"notes": ["With a least direct gap of only 1.76 eV in r²SCAN+rVV10, the Raman strengths are rough, and in our test a gap of 1.2 eV gave ZnO the wrong strongest line. They grow fast as a gap narrows, so any error in the gap shows in them, and a laser of 2.33 eV that is near the real gap, or above it, gives other strengths, by resonance.", "Polar modes are given at their transverse frequencies, with only the Raman area that is scattered within about 15 cm⁻¹ of those. Their longitudinal and oblique waves scatter at other frequencies, up to 473 cm⁻¹, and are left out of the lines, the total and the shares.", "The remaining notes are on the crystal's structure and ground state.", "Learned potentials relaxed some other structures of this formula and put them higher, and DFT didn't calculate them, so one may still be lower."]}, "run_times": {"this_property": ["r²SCAN+rVV10 finite-difference Γ-point phonons with their ground state (8 atoms, 72 k-points): 41 s on 16 vCPUs (Intel Xeon).", "r²SCAN DFPT permittivity and Born charges with their ground state (8 atoms, 72 k-points, further k-points of its own for the field's response): 54 s on 4 vCPUs (Intel Xeon).", "r²SCAN DFPT Raman tensors and χ⁽²⁾ with their ground state (8 atoms, 96 k-points, 175-point k-mesh for the density and further k-points of its own for the field's response): 50 s on 16 vCPUs (AMD EPYC).", "Together these used 28 vCPU-minutes."]}}